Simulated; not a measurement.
{"formula": "La3Ag11", "space_group": "Immm", "property": "electric field gradients and quadrupole couplings", "method": {"name": "r²SCAN", "program": "dft", "known_error": "In our tests on 74 crystals, 83 quadrupole couplings of various elements lay typically 10% from the measured ones, and within 25% four times in five, though small ones can be far off."}, "notes": ["The gradients are for atoms at rest. Vzz is the tensor's principal value of largest size. A coupling is the size of eQVzz/h, for the isotope's tabulated quadrupole moment Q (Stone, IAEA, INDC(NDS)-0833, 2021). A site's number counts its element's sites in the structure's order."], "caution": "Some of these results are doubtful; see the notes after them.", "values": {"sites": {"La1": {"Vzz_1e21_V_per_m2": 2.96, "asymmetry": 0.84, "Vzz_axis": "along a", "isotope": "139La", "quadrupole_coupling_size_MHz": 14.7, "highest_NQR_line_MHz": 2.92}, "La2": {"Vzz_1e21_V_per_m2": -3.61, "asymmetry": 0.8, "Vzz_axis": "along a", "isotope": "139La", "quadrupole_coupling_size_MHz": 18.0, "highest_NQR_line_MHz": 3.59}, "Ag1": {"Vzz_1e21_V_per_m2": -4.26, "asymmetry": 0.21}, "Ag2": {"Vzz_1e21_V_per_m2": 4.33, "asymmetry": 0.81}, "Ag3": {"Vzz_1e21_V_per_m2": 8.13, "asymmetry": 0.19}, "Ag4": {"Vzz_1e21_V_per_m2": -3.19, "asymmetry": 0.04}}}, "structure": {"cell": {"a": 4.67, "b": 9.675, "c": 13.713}, "sites": [["La", "2a", 0, 0, 0], ["La", "4i", 0, 0, 0.3029], ["Ag", "2d", 0.5, 0, 0.5], ["Ag", "4h", 0, 0.198, 0.5], ["Ag", "8l", 0, 0.2803, 0.1258], ["Ag", "8l", 0, 0.3581, 0.3281]], "relaxed_in": "r²SCAN", "starting_structure": "a calculated one from the Alexandria database"}, "ground_state": {"method": "r²SCAN", "program": "dft", "energy_above_hull_meV_per_atom": 37, "magnetic_order": "none"}, "notes_on_the_results": {"notes": ["At Ag1, Ag2, Ag3 and Ag4, a coarser mesh of k-points may change the gradient by up to a quarter, or by 0.04 × 10²¹ V/m² where it is small.", "Where the asymmetry is near 1, Vzz's sign and axis say little."]}, "run_times": {"this_property": ["r²SCAN single point with electric field gradients, 2 runs (14 atoms): 18 s (288 k-points) and 24 s (675 k-points) on 16 vCPUs (AMD EPYC)."]}}